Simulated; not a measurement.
{"formula": "Sr2CoTeO6", "space_group": "P2_1/c", "property": "lattice thermal conductivity", "of": {"temperature_K": 300}, "method": {"name": "the phonons' Boltzmann equation with three-phonon, four-phonon and isotope scattering but none by spins, and wave-like tunnelling between branches, on forces from r²SCAN+U", "program": "The DFT code, phono3py 4.13 and FourPhonon 1.3, with our own scripts for the force constants", "known_error": "In our test of r²SCAN near 300 K on 44 crystals that are bonded in three dimensions, it lay typically 13% above single crystals' measured values and 50% above polycrystals', and one in ten was off by a factor of 2. None of those was a metal or a magnet, or held hydrogen."}, "notes": ["Those differ slightly, which adds to the error of any difference between the runs, and can by itself fail a check.", "The crystal is taken as perfectly ordered, and any mixing of its elements on one kind of site, as in a solid solution, would usually lower the conductivity, and greatly if their masses differ widely.", "The conductivity is a mean over directions, for the perfect lattice as it is at 0 K, whether or not that survives to this temperature.", "The force constants were fitted to the forces in 36 randomly displaced supercells, with Born charges found by perturbation theory with PBEsol+U, on the crystal as relaxed in that, with a U of 3.32 eV on Co.", "The strongest bonds set the cubic forces' share, which says little of a loosely held atom.", "The carriers' medians are weighted by the heat that each mode carries, and that of the free path needn't be the product of the other two. These medians follow whichever modes still carry the heat, so more scattering can raise them.", "Branches are counted from the lowest at each wavevector.", "The phonons' mesh has 315 wavevectors, and a listed mode's share of the heat is that of all its equivalent wavevectors together. The modes nearest Γ also stand for the longer waves that the mesh misses, so their shares, and those of the lowest frequencies, depend on the mesh.", "Tunnelling between branches is in the conductivity, and is left out of the shares of the heat and of the medians.", "The grains' walls are taken to scatter every phonon. The values by axis within one grain have the bulk crystal's tunnelling.", "An element's sites are numbered in the order in which the structure lists them.", "The heat capacity and the diffusivity too are the vibrations' alone.", "Wavevectors q are in the reciprocal axes of the conventional cell.", "The values leave out spin–orbit coupling.", "The remaining notes are on the crystal's structure and ground state.", "In our tests on oxides, the gap in r²SCAN with a U missed measured ones by 0.5 eV on average, and was about as often too wide as too narrow.", "r²SCAN+U can choose the wrong magnetic order, or give one to a crystal that really has none."], "structure": {"cell": {"a": 5.654, "b": 5.622, "c": 9.744, "beta": 125.37}, "sites": [["Sr", "4e", 0.2533, 0.0151, 0.7503], ["Co", "2a", 0, 0, 0], ["Te", "2d", 0.5, 0, 0.5], ["O", "4e", 0.2047, 0.0064, 0.261], ["O", "4e", 0.269, 0.7174, 0.0293], ["O", "4e", 0.3143, 0.2374, 0.0295]], "relaxed_in": "r²SCAN+U (U = 2.3 eV on Co)", "starting_structure": "a calculated one from the Materials Project"}, "values": {"conductivity_W_per_m_K": 2.6, "conductivity_by_axis_W_per_m_K": {"a": 2.8, "b": 2.7, "c": 2.7}, "principal_conductivities_W_per_m_K": [2.4, 2.7, 2.8], "isotopically_pure_conductivity_W_per_m_K": 2.6, "conductivity_in_100_nm_grains_W_per_m_K": 2.2, "conductivity_by_axis_within_one_100_nm_grain_W_per_m_K": {"a": 2.3, "b": 2.3, "c": 2.2}, "frequency_below_which_heat_is_carried_in_100_nm_grains_cm-1": {"50%": 70, "90%": 452}, "percent_of_heat_by_the_lowest_three_branches_in_100_nm_grains": 60, "lattice_thermal_diffusivity_mm2_per_s": 1.0, "isochoric_heat_capacity_MJ_per_m3_K": 2.63, "heat_carriers": {"median_free_path_nm": 14, "median_speed_km_per_s": 2.8, "median_lifetime_ps": 4.4, "percent_of_heat_capacity_that_carries_half_the_heat": 0.89}, "frequency_below_which_heat_is_carried_cm-1": {"50%": 63, "90%": 367}, "percent_of_heat_by_frequency_cm-1": {"0 to 100": 72, "100 to 200": 13, "200 to 300": 4, "300 to 400": 1, "400 to 500": 1, "500 to 600": 4, "over 600": 4}, "percent_of_heat_by_branch": {"1": 21, "2": 28, "3": 18, "4": 3, "5": 2, "6": 1, "7 to 60": 27}, "modes_that_carry_the_most_heat": [{"branch": 3, "at": "q = (1/7, 0, −1/5)", "equivalent_wavevectors": 2, "frequency_cm-1": 54, "speed_km_per_s": 5.9, "lifetime_ps": 16, "percent_of_heat": 5.1}, {"branch": 2, "at": "q = (1/7, 1/9, −1/5)", "equivalent_wavevectors": 4, "frequency_cm-1": 37, "speed_km_per_s": 3.3, "lifetime_ps": 15, "percent_of_heat": 2.4}, {"branch": 3, "at": "q = (0, 1/9, 0)", "equivalent_wavevectors": 2, "frequency_cm-1": 40, "speed_km_per_s": 5.8, "lifetime_ps": 11, "percent_of_heat": 2.4}, {"branch": 2, "at": "q = (0, 1/9, 0)", "equivalent_wavevectors": 2, "frequency_cm-1": 23, "speed_km_per_s": 3.4, "lifetime_ps": 30, "percent_of_heat": 2.3}, {"branch": 2, "at": "q = (0, 0, 1/5)", "equivalent_wavevectors": 2, "frequency_cm-1": 29, "speed_km_per_s": 3.4, "lifetime_ps": 22, "percent_of_heat": 2.3}, {"branch": 3, "at": "q = (1/7, 1/9, −1/5)", "equivalent_wavevectors": 4, "frequency_cm-1": 63, "speed_km_per_s": 5.3, "lifetime_ps": 5.2, "percent_of_heat": 2.2}, {"branch": 3, "at": "q = (1/7, 0, 0)", "equivalent_wavevectors": 2, "frequency_cm-1": 64, "speed_km_per_s": 5.6, "lifetime_ps": 7.0, "percent_of_heat": 2.0}, {"branch": 2, "at": "q = (1/7, 0, −1/5)", "equivalent_wavevectors": 2, "frequency_cm-1": 29, "speed_km_per_s": 3.5, "lifetime_ps": 17, "percent_of_heat": 1.9}], "heat_capacity_weighted_anharmonic_linewidth_percent_of_frequency": 2.9, "cubic_forces_at_classical_thermal_displacements_percent_of_harmonic": 15, "four_phonon_percent_of_heat_carrying_phonons_scattering": 14, "tunnelling_percent_of_conductivity": 14}, "ground_state": {"method": "r²SCAN+U", "program": "dft", "energy_above_hull_meV_per_atom": 0, "magnetic_order": "antiferromagnetic"}, "notes_on_the_results": {"notes": ["The direction of the lowest principal value lies 16° from the normal to a and b.", "The forces are those of the antiferromagnetic state that was calculated, at 0 K. Its spins or orbitals then have less symmetry than the crystal, so the fit averages the force constants over their domains, and misses the harmonic forces by 0.6%. Heat that the spins carry is left out, and so is their scattering of phonons. That scattering would lower the lattice's part, above all where the spins are disordered. In our test at 300 K, MnF₂, MnO and MnTe, and NiO and Fe₂O₃ with a U, came out at 0.7 to 1.4 times their measured conductivities, but Cr₂O₃ at 3.4 times.", "The conductivity would be 16% higher without four-phonon scattering, and 1% lower in the relaxation-time approximation.", "Our own correction for the longest sound waves, which phono3py's mesh samples poorly, gives 13% of the conductivity.", "Tunnelling isn't calculated again for the mean values without four-phonon scattering, with one isotope of each element and in grains, but is held at 0.38 W/(m K).", "By the fitted force constants, the lowest optical mode at Γ is 70 cm⁻¹, with 56% of its kinetic energy on Sr and 44% on O (22% on O2 and 21% on O3); and the lowest mode of the waves that double the cell, at q = (0, 0, 1/2), is 59 cm⁻¹, moving the atoms mostly along b, with 52% of its kinetic energy on Sr, 28% on O (13% on O2 and 13% on O3) and 13% on Te.", "A separate calculation of its harmonic spectrum, by frozen waves, found no imaginary mode at its own wavevectors."]}, "run_times": {"this_property": ["Drawing of randomly displaced supercells: 3 s on 4 vCPUs (AMD EPYC).", "r²SCAN+U single point, 38 runs (spin-polarised): from 88 s (160 atoms, 2 k-points) to 14 min (200 atoms, 2 k-points) on 16 vCPUs (AMD EPYC), summing to 3.1 h.", "r²SCAN+U single point, with its SCF unconverged, 2 runs (160 atoms, 4 k-points, spin-polarised): 41 min each on 16 vCPUs (AMD EPYC).", "r²SCAN+U single point, 2 runs (160 atoms, 4 k-points, spin-polarised): 59 min to 2.1 h each on 32 vCPUs.", "PBEsol+U single point, 3 runs (40 atoms, spin-polarised): from 13 s (16 k-points) to 40 s (90 k-points) on 16 vCPUs (AMD EPYC), summing to 77 s.", "PBEsol+U search for the lowest filling of the orbitals (40 atoms, 8 k-points, spin-polarised, light settings): 7.6 min on 4 vCPUs (AMD EPYC).", "PBEsol+U relaxation (40 atoms, 16 k-points, spin-polarised, 5 steps): 27 s on 16 vCPUs (AMD EPYC).", "PBEsol+U single point with band energies, 2 runs (40 atoms, 90 k-points, spin-polarised): 43 s (bands at 15 k-points) and 85 s (bands at 88 k-points) on 16 vCPUs (AMD EPYC).", "PBEsol+U DFPT permittivity and Born charges with their ground state (40 atoms, 36 k-points, 4×4×4 k-mesh for the field's response in a reduced basis, spin-polarised): 17 min on 16 vCPUs (AMD EPYC).", "phono3py and FourPhonon, phonon Boltzmann transport with three-phonon scattering and randomly sampled four-phonon processes, after a fit of force constants to given forces (20 atoms, 315 three-phonon q-points): 10 min on 16 vCPUs (AMD EPYC).", "Together these used 178 vCPU-hours."]}}